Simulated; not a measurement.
{"material": "amorphous Ti₀.₇Mg₀.₃O₁.₇ on 4H-SiC", "family": "amorphous insulators on GaN and silicon carbide", "design": {"channel": "4H-SiC", "host": "Ti", "guest": "Mg", "share": 0.3, "nitrogen": 0}, "what": "one periodic stack of amorphous Ti₀.₇Mg₀.₃O₁.₇ and 4H-SiC(0001), with two interfaces", "formula": "Mg11Ti26C120H24O75Si120", "method": "Quenched from the melt with the learned potential PET-MAD, and partly relaxed in r²SCAN with the channel's inner planes held. The barriers use this stack's line-up, HSE06 edges for the channel, and dielectric-dependent PBE0 edges for the vibrating glass. The channel is two mirrored halves, whose backs are capped with hydrogen and face each other across a gap.", "check_against_measurements": {"summary": "Barriers for holes were compared with 18 photoemission values from three groups, mostly of simple oxides on GaN. A change of insulator within one group's values was 0.63 eV off, against 1.03 eV for predicting no change, but among the metal oxides alone it was hardly better than predicting no change. Barriers for electrons failed the same check (1.6 eV off, no better than no change), and oxynitrides, the interface's own dipole and the other properties are unchecked.", "properties": {"barrier for holes": {"bar": "missed, with an error in a change of 0.63 eV, where 0.5 was allowed and predicting no change gives 1.03", "least_change_taken_as_resolved": "0.65 eV"}}, "failed": {"barrier for electrons": "an error in a change of 1.63 eV, against a bar of 0.50 and 1.60 for predicting no change"}}, "known_limit": "Against 12 measured cases on GaN and SiC, ten of this method's conduction edges were within about 0.8 eV, as often high as low. MgO's was about 3 eV too low, and that of an oxide of Al and Ti 1.5 eV too high. So a change in the barrier for electrons between insulators was no better than predicting none.", "caveats": ["By our own rule, a cell is partly crystallised if its cations' strongest Bragg peak is over half a perfect crystal's. Glassy ones have 0.15 to 0.4 of it, and some lie between.", "The hybrid's gaps of these glasses can miss those of real films by about 2 eV either way. Silica's is 9.9 eV against a measured 8.9 (Afanas'ev and Stesmans, 2000), and MgO's barriers on GaN are 2.3 eV for holes and 0.1 for electrons, against a measured 1.2 and 2.8 (Supardan and colleagues, 2019)."], "quench_ps": 13.8, "partly_crystallised": false, "strongest_bragg_peak_of_the_cations": 0.216, "barriers_ev": {"electrons": 0.052, "holes": 1.793}, "r2scan_gap_at_one_k_point_ev": 1.306, "largest_force_left_ev_angstrom": 0.432, "structure_from_learned_potential": {"lattice_angstrom": [[9.228, 5.328, 0.0], [-9.228, 5.328, 0.0], [0.0, 0.0, 45.1]], "sites_fractional": [["Si", 0.9943, 0.5057, 0.6092], ["Si", 0.1666, 0.8403, 0.609], ["Si", 0.9965, 0.0075, 0.6061], ["Si", 0.1613, 0.3401, 0.61], ["Si", 0.3309, 0.6759, 0.609], ["Si", 0.3306, 0.1737, 0.6093], ["Si", 0.4981, 0.5065, 0.6073], ["Si", 0.6612, 0.837, 0.6072], ["Si", 0.4944, 0.0067, 0.6064], ["Si", 0.662, 0.3379, 0.6074], ["Si", 0.8315, 0.6771, 0.6088], ["Si", 0.8283, 0.1716, 0.6065], ["C", 0.1623, 0.6713, 0.5944], ["C", 0.3286, 0.0053, 0.5936], ["C", 0.1643, 0.1746, 0.5944], ["C", 0.3298, 0.5057, 0.5951], ["C", 0.4967, 0.8396, 0.5936], ["C", 0.4975, 0.3391, 0.5936], ["C", 0.6653, 0.6722, 0.5934], ["C", 0.8282, 0.0042, 0.5932], ["C", 0.6628, 0.1719, 0.5932], ["C", 0.8295, 0.5071, 0.5948], ["C", 0.9992, 0.8392, 0.5945], ["C", 0.9961, 0.339, 0.5942], ["Si", 0.1659, 0.6674, 0.5525], ["Si", 0.3321, 0.0006, 0.552], ["Si", 0.1668, 0.1687, 0.5524], ["Si", 0.3322, 0.5006, 0.5526], ["Si", 0.4991, 0.834, 0.5519], ["Si", 0.4995, 0.3342, 0.552], ["Si", 0.6667, 0.6672, 0.5518], ["Si", 0.8323, 0.0006, 0.5516], ["Si", 0.666, 0.1676, 0.5515], ["Si", 0.8328, 0.5015, 0.5524], ["Si", 0.0001, 0.8339, 0.5522], ["Si", 0.9998, 0.3346, 0.5523], ["C", 0.1667, 0.5, 0.538], ["C", 0.3333, 0.8333, 0.538], ["C", 0.1667, 1.0, 0.538], ["C", 0.3333, 0.3333, 0.538], ["C", 0.5, 0.6667, 0.538], ["C", 0.5, 0.1667, 0.538], ["C", 0.6667, 0.5, 0.538], ["C", 0.8333, 0.8333, 0.538], ["C", 0.6667, 1.0, 0.538], ["C", 0.8333, 0.3333, 0.538], ["C", 0.0, 0.6667, 0.538], ["C", 0.0, 0.1667, 0.538], ["Si", 0.1667, 0.5, 0.496], ["Si", 0.3333, 0.8333, 0.496], ["Si", 0.1667, 1.0, 0.496], ["Si", 0.3333, 0.3333, 0.496], ["Si", 0.5, 0.6667, 0.496], ["Si", 0.5, 0.1667, 0.496], ["Si", 0.6667, 0.5, 0.496], ["Si", 0.8333, 0.8333, 0.496], ["Si", 0.6667, 1.0, 0.496], ["Si", 0.8333, 0.3333, 0.496], ["Si", 0.0, 0.6667, 0.496], ["Si", 0.0, 0.1667, 0.496], ["C", 0.1667, 0.6667, 0.482], ["C", 0.3333, 0.0, 0.482], ["C", 0.1667, 0.1667, 0.482], ["C", 0.3333, 0.5, 0.482], ["C", 0.5, 0.8333, 0.482], ["C", 0.5, 0.3333, 0.482], ["C", 0.6667, 0.6667, 0.482], ["C", 0.8333, 0.0, 0.482], ["C", 0.6667, 0.1667, 0.482], ["C", 0.8333, 0.5, 0.482], ["C", 0.0, 0.8333, 0.482], ["C", 0.0, 0.3333, 0.482], ["Si", 0.1667, 0.6667, 0.4401], ["Si", 0.3333, 0.0, 0.4401], ["Si", 0.1667, 0.1667, 0.4401], ["Si", 0.3333, 0.5, 0.4401], ["Si", 0.5, 0.8333, 0.4401], ["Si", 0.5, 0.3333, 0.4401], ["Si", 0.6667, 0.6667, 0.4401], ["Si", 0.8333, 0.0, 0.4401], ["Si", 0.6667, 0.1667, 0.4401], ["Si", 0.8333, 0.5, 0.4401], ["Si", 0.0, 0.8333, 0.4401], ["Si", 0.0, 0.3333, 0.4401], ["C", 1.0, 0.5, 0.4263], ["C", 0.1667, 0.8333, 0.4263], ["C", 0.0, 0.0, 0.4263], ["C", 0.1667, 0.3333, 0.4263], ["C", 0.3333, 0.6667, 0.4263], ["C", 0.3333, 0.1667, 0.4263], ["C", 0.5, 0.5, 0.4263], ["C", 0.6667, 0.8333, 0.4263], ["C", 0.5, 1.0, 0.4263], ["C", 0.6667, 0.3333, 0.4263], ["C", 0.8333, 0.6667, 0.4263], ["C", 0.8333, 0.1667, 0.4263], ["Si", 1.0, 0.5, 0.3843], ["Si", 0.1667, 0.8333, 0.3843], ["Si", 0.0, 0.0, 0.3843], ["Si", 0.1667, 0.3333, 0.3843], ["Si", 0.3333, 0.6667, 0.3843], ["Si", 0.3333, 0.1667, 0.3843], ["Si", 0.5, 0.5, 0.3843], ["Si", 0.6667, 0.8333, 0.3843], ["Si", 0.5, 1.0, 0.3843], ["Si", 0.6667, 0.3333, 0.3843], ["Si", 0.8333, 0.6667, 0.3843], ["Si", 0.8333, 0.1667, 0.3843], ["C", 0.1667, 0.6667, 0.3703], ["C", 0.3333, 0.0, 0.3703], ["C", 0.1667, 0.1667, 0.3703], ["C", 0.3333, 0.5, 0.3703], ["C", 0.5, 0.8333, 0.3703], ["C", 0.5, 0.3333, 0.3703], ["C", 0.6667, 0.6667, 0.3703], ["C", 0.8333, 0.0, 0.3703], ["C", 0.6667, 0.1667, 0.3703], ["C", 0.8333, 0.5, 0.3703], ["C", 0.0, 0.8333, 0.3703], ["C", 0.0, 0.3333, 0.3703], ["H", 0.1667, 0.6667, 0.3466], ["H", 0.3333, 0.0, 0.3466], ["H", 0.1667, 0.1667, 0.3466], ["H", 0.3333, 0.5, 0.3466], ["H", 0.5, 0.8333, 0.3466], ["H", 0.5, 0.3333, 0.3466], ["H", 0.6667, 0.6667, 0.3466], ["H", 0.8333, 0.0, 0.3466], ["H", 0.6667, 0.1667, 0.3466], ["H", 0.8333, 0.5, 0.3466], ["H", 0.0, 0.8333, 0.3466], ["H", 0.0, 0.3333, 0.3466], ["Si", 0.9996, 0.4983, 0.9999], ["Si", 0.1654, 0.8312, 0.0016], ["Si", 0.0008, 0.0004, 0.0006], ["Si", 0.1647, 0.3301, 0.0008], ["Si", 0.3339, 0.6656, 0.0011], ["Si", 0.3319, 0.1673, 0.9988], ["Si", 0.4994, 0.4978, 0.0006], ["Si", 0.665, 0.8318, 0.0001], ["Si", 0.5004, 0.0, 0.0016], ["Si", 0.668, 0.3326, 0.9986], ["Si", 0.8323, 0.6669, 0.0004], ["Si", 0.8336, 0.1666, 0.0005], ["C", 0.166, 0.6652, 0.0142], ["C", 0.3318, 0.9998, 0.0138], ["C", 0.1658, 0.1647, 0.0146], ["C", 0.3324, 0.4983, 0.0138], ["C", 0.5003, 0.8328, 0.0146], ["C", 0.5005, 0.3313, 0.0131], ["C", 0.6663, 0.666, 0.0144], ["C", 0.8332, 0.9989, 0.0133], ["C", 0.6665, 0.1666, 0.0141], ["C", 0.8332, 0.5006, 0.0135], ["C", 0.9996, 0.833, 0.0138], ["C", 0.9999, 0.333, 0.0145], ["Si", 0.1664, 0.6662, 0.0561], ["Si", 0.333, 0.0004, 0.0559], ["Si", 0.1665, 0.1662, 0.056], ["Si", 0.3331, 0.4997, 0.0559], ["Si", 0.5003, 0.8332, 0.0562], ["Si", 0.5002, 0.3328, 0.0554], ["Si", 0.6665, 0.6664, 0.056], ["Si", 0.8334, 1.0, 0.0557], ["Si", 0.6667, 0.1671, 0.0558], ["Si", 0.8329, 0.4999, 0.0555], ["Si", 0.9999, 0.8334, 0.0561], ["Si", 0.9999, 0.3334, 0.056], ["C", 0.1667, 0.5, 0.0697], ["C", 0.3333, 0.8333, 0.0697], ["C", 0.1667, 1.0, 0.0697], ["C", 0.3333, 0.3333, 0.0697], ["C", 0.5, 0.6667, 0.0697], ["C", 0.5, 0.1667, 0.0697], ["C", 0.6667, 0.5, 0.0697], ["C", 0.8333, 0.8333, 0.0697], ["C", 0.6667, 1.0, 0.0697], ["C", 0.8333, 0.3333, 0.0697], ["C", 0.0, 0.6667, 0.0697], ["C", 0.0, 0.1667, 0.0697], ["Si", 0.1667, 0.5, 0.1117], ["Si", 0.3333, 0.8333, 0.1117], ["Si", 0.1667, 1.0, 0.1117], ["Si", 0.3333, 0.3333, 0.1117], ["Si", 0.5, 0.6667, 0.1117], ["Si", 0.5, 0.1667, 0.1117], ["Si", 0.6667, 0.5, 0.1117], ["Si", 0.8333, 0.8333, 0.1117], ["Si", 0.6667, 1.0, 0.1117], ["Si", 0.8333, 0.3333, 0.1117], ["Si", 0.0, 0.6667, 0.1117], ["Si", 0.0, 0.1667, 0.1117], ["C", 0.1667, 0.6667, 0.1256], ["C", 0.3333, 0.0, 0.1256], ["C", 0.1667, 0.1667, 0.1256], ["C", 0.3333, 0.5, 0.1256], ["C", 0.5, 0.8333, 0.1256], ["C", 0.5, 0.3333, 0.1256], ["C", 0.6667, 0.6667, 0.1256], ["C", 0.8333, 0.0, 0.1256], ["C", 0.6667, 0.1667, 0.1256], ["C", 0.8333, 0.5, 0.1256], ["C", 0.0, 0.8333, 0.1256], ["C", 0.0, 0.3333, 0.1256], ["Si", 0.1667, 0.6667, 0.1675], ["Si", 0.3333, 0.0, 0.1675], ["Si", 0.1667, 0.1667, 0.1675], ["Si", 0.3333, 0.5, 0.1675], ["Si", 0.5, 0.8333, 0.1675], ["Si", 0.5, 0.3333, 0.1675], ["Si", 0.6667, 0.6667, 0.1675], ["Si", 0.8333, 0.0, 0.1675], ["Si", 0.6667, 0.1667, 0.1675], ["Si", 0.8333, 0.5, 0.1675], ["Si", 0.0, 0.8333, 0.1675], ["Si", 0.0, 0.3333, 0.1675], ["C", 1.0, 0.5, 0.1813], ["C", 0.1667, 0.8333, 0.1813], ["C", 0.0, 0.0, 0.1813], ["C", 0.1667, 0.3333, 0.1813], ["C", 0.3333, 0.6667, 0.1813], ["C", 0.3333, 0.1667, 0.1813], ["C", 0.5, 0.5, 0.1813], ["C", 0.6667, 0.8333, 0.1813], ["C", 0.5, 1.0, 0.1813], ["C", 0.6667, 0.3333, 0.1813], ["C", 0.8333, 0.6667, 0.1813], ["C", 0.8333, 0.1667, 0.1813], ["Si", 1.0, 0.5, 0.2233], ["Si", 0.1667, 0.8333, 0.2233], ["Si", 0.0, 0.0, 0.2233], ["Si", 0.1667, 0.3333, 0.2233], ["Si", 0.3333, 0.6667, 0.2233], ["Si", 0.3333, 0.1667, 0.2233], ["Si", 0.5, 0.5, 0.2233], ["Si", 0.6667, 0.8333, 0.2233], ["Si", 0.5, 1.0, 0.2233], ["Si", 0.6667, 0.3333, 0.2233], ["Si", 0.8333, 0.6667, 0.2233], ["Si", 0.8333, 0.1667, 0.2233], ["C", 0.1667, 0.6667, 0.2373], ["C", 0.3333, 0.0, 0.2373], ["C", 0.1667, 0.1667, 0.2373], ["C", 0.3333, 0.5, 0.2373], ["C", 0.5, 0.8333, 0.2373], ["C", 0.5, 0.3333, 0.2373], ["C", 0.6667, 0.6667, 0.2373], ["C", 0.8333, 0.0, 0.2373], ["C", 0.6667, 0.1667, 0.2373], ["C", 0.8333, 0.5, 0.2373], ["C", 0.0, 0.8333, 0.2373], ["C", 0.0, 0.3333, 0.2373], ["H", 0.1667, 0.6667, 0.261], ["H", 0.3333, 0.0, 0.261], ["H", 0.1667, 0.1667, 0.261], ["H", 0.3333, 0.5, 0.261], ["H", 0.5, 0.8333, 0.261], ["H", 0.5, 0.3333, 0.261], ["H", 0.6667, 0.6667, 0.261], ["H", 0.8333, 0.0, 0.261], ["H", 0.6667, 0.1667, 0.261], ["H", 0.8333, 0.5, 0.261], ["H", 0.0, 0.8333, 0.261], ["H", 0.0, 0.3333, 0.261], ["O", 0.8018, 0.8551, 0.6897], ["O", 0.3178, 0.0047, 0.6977], ["O", 0.6168, 0.9254, 0.7438], ["O", 0.1437, 0.3467, 0.6463], ["O", 0.3264, 0.4011, 0.8084], ["O", 0.2351, 0.8847, 0.8597], ["Ti", 0.6607, 0.1393, 0.6684], ["Ti", 0.0783, 0.8918, 0.8728], ["O", 0.8097, 0.1308, 0.698], ["O", 0.0783, 0.8508, 0.7675], ["O", 0.8332, 0.6909, 0.6464], ["O", 0.0101, 0.9981, 0.9628], ["Ti", 0.6788, 0.8939, 0.8375], ["O", 0.9093, 0.9941, 0.7457], ["O", 0.3342, 0.6792, 0.9647], ["O", 0.8965, 0.5241, 0.7076], ["O", 0.7156, 0.4615, 0.8608], ["Ti", 0.3391, 0.8343, 0.9472], ["O", 0.5471, 0.6999, 0.704], ["Ti", 0.4183, 0.9417, 0.8732], ["O", 0.3402, 0.1872, 0.6444], ["O", 0.8642, 0.9002, 0.7975], ["O", 0.3138, 0.5264, 0.7523], ["Mg", 0.9634, 0.2241, 0.8829], ["O", 0.8704, 0.3479, 0.8268], ["Ti", 0.4466, 0.7366, 0.7742], ["O", 0.4859, 0.9874, 0.9652], ["Ti", 0.9623, 0.6873, 0.7333], ["O", 0.6495, 0.819, 0.643], ["O", 0.1621, 0.8218, 0.9637], ["Mg", 0.4915, 0.3436, 0.6671], ["O", 0.9175, 0.7681, 0.9058], ["O", 0.5216, 0.1332, 0.8742], ["O", 0.063, 0.4122, 0.7115], ["O", 0.5406, 0.2471, 0.8135], ["O", 0.9836, 0.0105, 0.642], ["O", 0.6768, 0.269, 0.6957], ["O", 0.6515, 0.5347, 0.6923], ["O", 0.7871, 0.3331, 0.7544], ["Ti", 0.1627, 0.1743, 0.9409], ["Ti", 0.8835, 0.5462, 0.8339], ["Mg", 0.1591, 0.5265, 0.6661], ["O", 0.2401, 0.6975, 0.6962], ["O", 0.9929, 0.4875, 0.9637], ["Ti", 0.9305, 0.2224, 0.8185], ["O", 0.3677, 0.3068, 0.7017], ["Mg", 0.6317, 0.3513, 0.7775], ["O", 0.8362, 0.1748, 0.9645], ["O", 0.6616, 0.3326, 0.6443], ["O", 0.5297, 0.8714, 0.8601], ["O", 0.5077, 0.5061, 0.9645], ["Ti", 0.9737, 0.8947, 0.6748], ["Ti", 0.6736, 0.9251, 0.7069], ["O", 0.0778, 0.0782, 0.6927], ["Ti", 0.2315, 0.3415, 0.7748], ["Ti", 0.2516, 0.1349, 0.7117], ["O", 0.8731, 0.3088, 0.9068], ["Mg", 0.7324, 0.6866, 0.7981], ["O", 0.1083, 0.33, 0.8487], ["O", 0.3185, 0.1699, 0.963], ["O", 0.3336, 0.6933, 0.8055], ["O", 0.1007, 0.2079, 0.9088], ["O", 0.6002, 0.8866, 0.8011], ["Ti", 0.8506, 0.3363, 0.7179], ["O", 0.5399, 0.9529, 0.6885], ["Mg", 0.818, 0.5127, 0.6673], ["O", 0.5098, 0.516, 0.644], ["Ti", 0.203, 0.5919, 0.7306], ["O", 0.3249, 0.6888, 0.6447], ["Ti", 0.2133, 0.2381, 0.8387], ["O", 0.79, 0.6518, 0.746], ["O", 0.9396, 0.7281, 0.8513], ["O", 0.9854, 0.5085, 0.6456], ["O", 0.1772, 0.8528, 0.646], ["O", 0.0594, 0.5998, 0.7543], ["Mg", 0.7422, 0.6527, 0.8751], ["O", 0.0998, 0.0519, 0.8566], ["O", 0.2072, 0.1675, 0.752], ["O", 0.8182, 0.1677, 0.6433], ["O", 0.8358, 0.6866, 0.9635], ["O", 0.1561, 0.9841, 0.9159], ["Ti", 0.0375, 0.9972, 0.7723], ["O", 0.0308, 0.8088, 0.7027], ["Ti", 0.3254, 0.8765, 0.6736], ["Ti", 0.5466, 0.2879, 0.8507], ["O", 0.7884, 0.5339, 0.8002], ["O", 0.3273, 0.7758, 0.7522], ["O", 0.5198, 0.413, 0.7539], ["O", 0.62, 0.6442, 0.9082], ["O", 0.8223, 0.1381, 0.7861], ["Ti", 0.0194, 0.8492, 0.9383], ["O", 0.3654, 0.8505, 0.9093], ["O", 0.5998, 0.6932, 0.7672], ["O", 0.1038, 0.1543, 0.8023], ["O", 0.0822, 0.3754, 0.7885], ["O", 0.8388, 0.0812, 0.849], ["Ti", 0.8445, 0.3275, 0.9438], ["O", 0.4905, 0.0192, 0.643], ["O", 0.1595, 0.3125, 0.965], ["O", 0.3798, 0.2953, 0.8583], ["O", 0.6864, 0.3323, 0.9626], ["Mg", 0.1934, 0.514, 0.8226], ["Ti", 0.7597, 0.9597, 0.772], ["Ti", 0.6314, 0.6753, 0.6702], ["O", 0.6602, 0.8205, 0.9638], ["Mg", 0.1853, 0.7523, 0.7859], ["O", 0.6827, 0.7299, 0.841], ["Ti", 0.5963, 0.5708, 0.7332], ["Mg", 0.9897, 0.1774, 0.6686], ["O", 0.0633, 0.6036, 0.817], ["Ti", 0.6525, 0.6612, 0.945], ["Mg", 0.9423, 0.4468, 0.7833]]}, "structure_after_r2scan": {"lattice_angstrom": [[9.228, 5.328, 0.0], [-9.228, 5.328, 0.0], [0.0, 0.0, 45.1]], "sites_fractional": [["Si", 0.998, 0.5019, 0.6079], ["Si", 0.1691, 0.8368, 0.6088], ["Si", 0.0001, 0.0039, 0.6066], ["Si", 0.165, 0.3354, 0.6088], ["Si", 0.3336, 0.6735, 0.6079], ["Si", 0.3334, 0.1702, 0.6093], ["Si", 0.5012, 0.5029, 0.6065], ["Si", 0.6657, 0.8329, 0.6072], ["Si", 0.4984, 0.0028, 0.6064], ["Si", 0.6659, 0.3346, 0.607], ["Si", 0.8352, 0.6713, 0.6076], ["Si", 0.8322, 0.1682, 0.6065], ["C", 0.1654, 0.6691, 0.5939], ["C", 0.3323, 0.0025, 0.5939], ["C", 0.167, 0.1702, 0.5941], ["C", 0.3331, 0.5037, 0.5949], ["C", 0.5009, 0.8366, 0.5936], ["C", 0.4997, 0.3354, 0.5935], ["C", 0.6683, 0.6688, 0.593], ["C", 0.832, 0.0009, 0.5935], ["C", 0.6659, 0.1682, 0.5933], ["C", 0.8328, 0.5031, 0.5939], ["C", 0.0022, 0.8365, 0.5944], ["C", 0.9991, 0.3354, 0.5938], ["Si", 0.1663, 0.6672, 0.5521], ["Si", 0.3327, 0.0003, 0.5521], ["Si", 0.1671, 0.1676, 0.5523], ["Si", 0.3329, 0.5004, 0.5524], ["Si", 0.5, 0.8336, 0.5518], ["Si", 0.4997, 0.3334, 0.5519], ["Si", 0.6672, 0.6668, 0.5516], ["Si", 0.8329, 0.0, 0.5517], ["Si", 0.6664, 0.1668, 0.5516], ["Si", 0.8331, 0.5007, 0.552], ["Si", 0.0008, 0.8336, 0.5521], ["Si", 0.9999, 0.3335, 0.552], ["C", 0.1667, 0.5, 0.538], ["C", 0.3333, 0.8333, 0.538], ["C", 0.1667, 1.0, 0.538], ["C", 0.3333, 0.3333, 0.538], ["C", 0.5, 0.6667, 0.538], ["C", 0.5, 0.1667, 0.538], ["C", 0.6667, 0.5, 0.538], ["C", 0.8333, 0.8333, 0.538], ["C", 0.6667, 1.0, 0.538], ["C", 0.8333, 0.3333, 0.538], ["C", 0.0, 0.6667, 0.538], ["C", 0.0, 0.1667, 0.538], ["Si", 0.1667, 0.5, 0.496], ["Si", 0.3333, 0.8333, 0.496], ["Si", 0.1667, 1.0, 0.496], ["Si", 0.3333, 0.3333, 0.496], ["Si", 0.5, 0.6667, 0.496], ["Si", 0.5, 0.1667, 0.496], ["Si", 0.6667, 0.5, 0.496], ["Si", 0.8333, 0.8333, 0.496], ["Si", 0.6667, 1.0, 0.496], ["Si", 0.8333, 0.3333, 0.496], ["Si", 0.0, 0.6667, 0.496], ["Si", 0.0, 0.1667, 0.496], ["C", 0.1667, 0.6667, 0.482], ["C", 0.3333, 0.0, 0.482], ["C", 0.1667, 0.1667, 0.482], ["C", 0.3333, 0.5, 0.482], ["C", 0.5, 0.8333, 0.482], ["C", 0.5, 0.3333, 0.482], ["C", 0.6667, 0.6667, 0.482], ["C", 0.8333, 0.0, 0.482], ["C", 0.6667, 0.1667, 0.482], ["C", 0.8333, 0.5, 0.482], ["C", 0.0, 0.8333, 0.482], ["C", 0.0, 0.3333, 0.482], ["Si", 0.1667, 0.6667, 0.4401], ["Si", 0.3333, 0.0, 0.4401], ["Si", 0.1667, 0.1667, 0.4401], ["Si", 0.3333, 0.5, 0.4401], ["Si", 0.5, 0.8333, 0.4401], ["Si", 0.5, 0.3333, 0.4401], ["Si", 0.6667, 0.6667, 0.4401], ["Si", 0.8333, 0.0, 0.4401], ["Si", 0.6667, 0.1667, 0.4401], ["Si", 0.8333, 0.5, 0.4401], ["Si", 0.0, 0.8333, 0.4401], ["Si", 0.0, 0.3333, 0.4401], ["C", 1.0, 0.5, 0.4263], ["C", 0.1667, 0.8333, 0.4263], ["C", 0.0, 0.0, 0.4263], ["C", 0.1667, 0.3333, 0.4263], ["C", 0.3333, 0.6667, 0.4263], ["C", 0.3333, 0.1667, 0.4263], ["C", 0.5, 0.5, 0.4263], ["C", 0.6667, 0.8333, 0.4263], ["C", 0.5, 1.0, 0.4263], ["C", 0.6667, 0.3333, 0.4263], ["C", 0.8333, 0.6667, 0.4263], ["C", 0.8333, 0.1667, 0.4263], ["Si", 1.0, 0.5, 0.3843], ["Si", 0.1667, 0.8333, 0.3843], ["Si", 0.0, 0.0, 0.3843], ["Si", 0.1667, 0.3333, 0.3843], ["Si", 0.3333, 0.6667, 0.3843], ["Si", 0.3333, 0.1667, 0.3843], ["Si", 0.5, 0.5, 0.3843], ["Si", 0.6667, 0.8333, 0.3843], ["Si", 0.5, 1.0, 0.3843], ["Si", 0.6667, 0.3333, 0.3843], ["Si", 0.8333, 0.6667, 0.3843], ["Si", 0.8333, 0.1667, 0.3843], ["C", 0.1667, 0.6667, 0.3703], ["C", 0.3333, 0.0, 0.3703], ["C", 0.1667, 0.1667, 0.3703], ["C", 0.3333, 0.5, 0.3703], ["C", 0.5, 0.8333, 0.3703], ["C", 0.5, 0.3333, 0.3703], ["C", 0.6667, 0.6667, 0.3703], ["C", 0.8333, 0.0, 0.3703], ["C", 0.6667, 0.1667, 0.3703], ["C", 0.8333, 0.5, 0.3703], ["C", 0.0, 0.8333, 0.3703], ["C", 0.0, 0.3333, 0.3703], ["H", 0.1667, 0.6667, 0.3466], ["H", 0.3333, 0.0, 0.3466], ["H", 0.1667, 0.1667, 0.3466], ["H", 0.3333, 0.5, 0.3466], ["H", 0.5, 0.8333, 0.3466], ["H", 0.5, 0.3333, 0.3466], ["H", 0.6667, 0.6667, 0.3466], ["H", 0.8333, 0.0, 0.3466], ["H", 0.6667, 0.1667, 0.3466], ["H", 0.8333, 0.5, 0.3466], ["H", 0.0, 0.8333, 0.3466], ["H", 0.0, 0.3333, 0.3466], ["Si", 0.0, 0.4977, 0.9999], ["Si", 0.1646, 0.8288, 0.0026], ["Si", 0.0019, 0.9983, 0.0008], ["Si", 0.1656, 0.335, 0.0012], ["Si", 0.3326, 0.6691, 0.9999], ["Si", 0.3345, 0.1661, 0.9996], ["Si", 0.5, 0.4976, 0.0002], ["Si", 0.6654, 0.8305, 0.9989], ["Si", 0.4986, 0.9988, 0.0005], ["Si", 0.6703, 0.3318, 0.9977], ["Si", 0.8355, 0.6671, 0.0002], ["Si", 0.8339, 0.1649, 0.0006], ["C", 0.1653, 0.6633, 0.0148], ["C", 0.332, 0.9989, 0.0142], ["C", 0.1671, 0.1667, 0.0139], ["C", 0.3342, 0.5016, 0.0133], ["C", 0.5014, 0.8333, 0.0137], ["C", 0.5023, 0.3314, 0.0128], ["C", 0.6675, 0.6654, 0.0138], ["C", 0.8338, 0.9972, 0.0129], ["C", 0.6662, 0.1649, 0.0135], ["C", 0.8339, 0.5001, 0.0132], ["C", 0.9998, 0.8326, 0.0145], ["C", 0.9993, 0.3322, 0.0147], ["Si", 0.1662, 0.6654, 0.0562], ["Si", 0.3333, 0.0002, 0.056], ["Si", 0.1666, 0.1664, 0.0559], ["Si", 0.3335, 0.5007, 0.0556], ["Si", 0.5005, 0.8333, 0.0556], ["Si", 0.5009, 0.3328, 0.0553], ["Si", 0.6668, 0.6663, 0.0557], ["Si", 0.8332, 0.9993, 0.0556], ["Si", 0.6663, 0.1665, 0.0555], ["Si", 0.833, 0.4998, 0.0554], ["Si", 0.9996, 0.8331, 0.0564], ["Si", 0.9998, 0.3333, 0.0561], ["C", 0.1667, 0.5, 0.0697], ["C", 0.3333, 0.8333, 0.0697], ["C", 0.1667, 1.0, 0.0697], ["C", 0.3333, 0.3333, 0.0697], ["C", 0.5, 0.6667, 0.0697], ["C", 0.5, 0.1667, 0.0697], ["C", 0.6667, 0.5, 0.0697], ["C", 0.8333, 0.8333, 0.0697], ["C", 0.6667, 1.0, 0.0697], ["C", 0.8333, 0.3333, 0.0697], ["C", 0.0, 0.6667, 0.0697], ["C", 0.0, 0.1667, 0.0697], ["Si", 0.1667, 0.5, 0.1117], ["Si", 0.3333, 0.8333, 0.1117], ["Si", 0.1667, 1.0, 0.1117], ["Si", 0.3333, 0.3333, 0.1117], ["Si", 0.5, 0.6667, 0.1117], ["Si", 0.5, 0.1667, 0.1117], ["Si", 0.6667, 0.5, 0.1117], ["Si", 0.8333, 0.8333, 0.1117], ["Si", 0.6667, 1.0, 0.1117], ["Si", 0.8333, 0.3333, 0.1117], ["Si", 0.0, 0.6667, 0.1117], ["Si", 0.0, 0.1667, 0.1117], ["C", 0.1667, 0.6667, 0.1256], ["C", 0.3333, 0.0, 0.1256], ["C", 0.1667, 0.1667, 0.1256], ["C", 0.3333, 0.5, 0.1256], ["C", 0.5, 0.8333, 0.1256], ["C", 0.5, 0.3333, 0.1256], ["C", 0.6667, 0.6667, 0.1256], ["C", 0.8333, 0.0, 0.1256], ["C", 0.6667, 0.1667, 0.1256], ["C", 0.8333, 0.5, 0.1256], ["C", 0.0, 0.8333, 0.1256], ["C", 0.0, 0.3333, 0.1256], ["Si", 0.1667, 0.6667, 0.1675], ["Si", 0.3333, 0.0, 0.1675], ["Si", 0.1667, 0.1667, 0.1675], ["Si", 0.3333, 0.5, 0.1675], ["Si", 0.5, 0.8333, 0.1675], ["Si", 0.5, 0.3333, 0.1675], ["Si", 0.6667, 0.6667, 0.1675], ["Si", 0.8333, 0.0, 0.1675], ["Si", 0.6667, 0.1667, 0.1675], ["Si", 0.8333, 0.5, 0.1675], ["Si", 0.0, 0.8333, 0.1675], ["Si", 0.0, 0.3333, 0.1675], ["C", 1.0, 0.5, 0.1813], ["C", 0.1667, 0.8333, 0.1813], ["C", 0.0, 0.0, 0.1813], ["C", 0.1667, 0.3333, 0.1813], ["C", 0.3333, 0.6667, 0.1813], ["C", 0.3333, 0.1667, 0.1813], ["C", 0.5, 0.5, 0.1813], ["C", 0.6667, 0.8333, 0.1813], ["C", 0.5, 1.0, 0.1813], ["C", 0.6667, 0.3333, 0.1813], ["C", 0.8333, 0.6667, 0.1813], ["C", 0.8333, 0.1667, 0.1813], ["Si", 1.0, 0.5, 0.2233], ["Si", 0.1667, 0.8333, 0.2233], ["Si", 0.0, 0.0, 0.2233], ["Si", 0.1667, 0.3333, 0.2233], ["Si", 0.3333, 0.6667, 0.2233], ["Si", 0.3333, 0.1667, 0.2233], ["Si", 0.5, 0.5, 0.2233], ["Si", 0.6667, 0.8333, 0.2233], ["Si", 0.5, 1.0, 0.2233], ["Si", 0.6667, 0.3333, 0.2233], ["Si", 0.8333, 0.6667, 0.2233], ["Si", 0.8333, 0.1667, 0.2233], ["C", 0.1667, 0.6667, 0.2373], ["C", 0.3333, 0.0, 0.2373], ["C", 0.1667, 0.1667, 0.2373], ["C", 0.3333, 0.5, 0.2373], ["C", 0.5, 0.8333, 0.2373], ["C", 0.5, 0.3333, 0.2373], ["C", 0.6667, 0.6667, 0.2373], ["C", 0.8333, 0.0, 0.2373], ["C", 0.6667, 0.1667, 0.2373], ["C", 0.8333, 0.5, 0.2373], ["C", 0.0, 0.8333, 0.2373], ["C", 0.0, 0.3333, 0.2373], ["H", 0.1667, 0.6667, 0.261], ["H", 0.3333, 0.0, 0.261], ["H", 0.1667, 0.1667, 0.261], ["H", 0.3333, 0.5, 0.261], ["H", 0.5, 0.8333, 0.261], ["H", 0.5, 0.3333, 0.261], ["H", 0.6667, 0.6667, 0.261], ["H", 0.8333, 0.0, 0.261], ["H", 0.6667, 0.1667, 0.261], ["H", 0.8333, 0.5, 0.261], ["H", 0.0, 0.8333, 0.261], ["H", 0.0, 0.3333, 0.261], ["O", 0.8261, 0.8427, 0.6894], ["O", 0.3362, 0.992, 0.6964], ["O", 0.6624, 0.8776, 0.7452], ["O", 0.1539, 0.3397, 0.6449], ["O", 0.334, 0.3589, 0.8076], ["O", 0.276, 0.8617, 0.8582], ["Ti", 0.6677, 0.1065, 0.6693], ["Ti", 0.1168, 0.8585, 0.8745], ["O", 0.8186, 0.0967, 0.6974], ["O", 0.1132, 0.8099, 0.7645], ["O", 0.8396, 0.679, 0.645], ["O", 0.0206, 0.9973, 0.9629], ["Ti", 0.7078, 0.8606, 0.8383], ["O", 0.9823, 0.0378, 0.751], ["O", 0.3259, 0.6903, 0.964], ["O", 0.9116, 0.493, 0.7069], ["O", 0.734, 0.4372, 0.8586], ["Ti", 0.3334, 0.8427, 0.9437], ["O", 0.5635, 0.6799, 0.6999], ["Ti", 0.453, 0.9114, 0.8734], ["O", 0.3421, 0.1807, 0.6446], ["O", 0.8947, 0.8499, 0.7897], ["O", 0.2821, 0.4332, 0.748], ["Mg", 0.9859, 0.1973, 0.8873], ["O", 0.8852, 0.3188, 0.8351], ["Ti", 0.4922, 0.6972, 0.7731], ["O", 0.4767, 0.9887, 0.9641], ["Ti", 0.9825, 0.6553, 0.731], ["O", 0.661, 0.813, 0.6433], ["O", 0.1549, 0.8155, 0.966], ["Mg", 0.5046, 0.3368, 0.6643], ["O", 0.9325, 0.7887, 0.9051], ["O", 0.5653, 0.1042, 0.8745], ["O", 0.0699, 0.3711, 0.703], ["O", 0.5735, 0.2028, 0.8143], ["O", 0.9951, 0.0048, 0.6429], ["O", 0.6953, 0.2445, 0.6947], ["O", 0.6742, 0.5145, 0.6891], ["O", 0.8275, 0.2844, 0.7538], ["Ti", 0.174, 0.1856, 0.9467], ["Ti", 0.9124, 0.5142, 0.8338], ["Mg", 0.1591, 0.5106, 0.6643], ["O", 0.2422, 0.6724, 0.6957], ["O", 0.9946, 0.4838, 0.9637], ["Ti", 0.9425, 0.196, 0.8255], ["O", 0.4142, 0.315, 0.7041], ["Mg", 0.672, 0.2918, 0.7783], ["O", 0.8412, 0.1711, 0.9645], ["O", 0.6682, 0.3311, 0.6433], ["O", 0.5426, 0.8246, 0.8564], ["O", 0.5083, 0.5009, 0.9639], ["Ti", 0.004, 0.8913, 0.6744], ["Ti", 0.6811, 0.8858, 0.7053], ["O", 0.1103, 0.0703, 0.6935], ["Ti", 0.2288, 0.284, 0.7748], ["Ti", 0.2903, 0.1295, 0.7103], ["O", 0.9017, 0.3002, 0.908], ["Mg", 0.7602, 0.6381, 0.7867], ["O", 0.1289, 0.2872, 0.8503], ["O", 0.3233, 0.1659, 0.9632], ["O", 0.3613, 0.6498, 0.8019], ["O", 0.1226, 0.1655, 0.9104], ["O", 0.6439, 0.8236, 0.7991], ["Ti", 0.8714, 0.3016, 0.7153], ["O", 0.545, 0.9229, 0.6894], ["Mg", 0.8308, 0.4963, 0.6665], ["O", 0.5177, 0.5106, 0.6432], ["Ti", 0.2256, 0.5547, 0.7278], ["O", 0.3266, 0.6895, 0.644], ["Ti", 0.238, 0.1963, 0.8393], ["O", 0.8103, 0.6286, 0.7432], ["O", 0.9796, 0.6827, 0.8567], ["O", 0.9933, 0.5027, 0.644], ["O", 0.1788, 0.8457, 0.6462], ["O", 0.0882, 0.5605, 0.7518], ["Mg", 0.775, 0.6288, 0.8767], ["O", 0.1278, 0.0138, 0.8585], ["O", 0.2543, 0.1334, 0.751], ["O", 0.8249, 0.1606, 0.6433], ["O", 0.8449, 0.6873, 0.9628], ["O", 0.1957, 0.9037, 0.9158], ["Ti", 0.0828, 0.9628, 0.7719], ["O", 0.0388, 0.7812, 0.7012], ["Ti", 0.333, 0.8507, 0.6719], ["Ti", 0.5788, 0.2531, 0.8509], ["O", 0.8234, 0.4942, 0.7978], ["O", 0.3665, 0.7206, 0.7479], ["O", 0.5874, 0.347, 0.7477], ["O", 0.642, 0.6193, 0.9083], ["O", 0.821, 0.0946, 0.7956], ["Ti", 0.0285, 0.8456, 0.9383], ["O", 0.4117, 0.8312, 0.91], ["O", 0.5705, 0.583, 0.7647], ["O", 0.1509, 0.0948, 0.8032], ["O", 0.0818, 0.3126, 0.7927], ["O", 0.8604, 0.0463, 0.854], ["Ti", 0.8528, 0.323, 0.9436], ["O", 0.4959, 0.004, 0.6434], ["O", 0.1612, 0.3295, 0.9647], ["O", 0.407, 0.2548, 0.857], ["O", 0.6923, 0.3304, 0.9618], ["Mg", 0.226, 0.4735, 0.8218], ["Ti", 0.8139, 0.9548, 0.7723], ["Ti", 0.6578, 0.6647, 0.6671], ["O", 0.6638, 0.8169, 0.9626], ["Mg", 0.2202, 0.7091, 0.7832], ["O", 0.7331, 0.7145, 0.8431], ["Ti", 0.6002, 0.4899, 0.7287], ["Mg", 0.0174, 0.1802, 0.6715], ["O", 0.0896, 0.5611, 0.8151], ["Ti", 0.6582, 0.6542, 0.945], ["Mg", 0.9765, 0.4156, 0.7817]]}, "definitions": "The barrier for holes is the channel's valence edge less the insulator's, and that for electrons is the insulator's conduction edge less the channel's. By our own rule, the glass's valence edge passes over one filled level for every 20 anions, which in oxides usually puts it 0.2 to 0.7 eV under the highest, and with nitrogen can put it further. Its conduction edge passes over up to as many empty levels that are spread over fewer than ten atoms.", "run_times": ["r²SCAN and HSE06 on the channel's crystal (8 atoms): 8 s on 16 vCPUs (Intel Xeon).", "melt, quench and vibrations of the glass with PET-MAD, 6 runs (108 atoms): 1,388 to 2,891 s each on 4 vCPUs (AMD EPYC, Intel Xeon).", "r²SCAN relaxation of the glass in the DFT code, 6 runs (108 atoms): 123 to 564 s each on 16 vCPUs (AMD EPYC).", "levels of the glass in the DFT code, once with HSE06 and twice with dielectric-dependent PBE0, 6 runs (108 atoms): 455 to 733 s each on 16 vCPUs (AMD EPYC, Intel Xeon).", "melt and quench of the insulator on the channel with PET-MAD, 10 runs (280 atoms): 852 to 2,344 s each on 16 vCPUs (AMD EPYC, Intel Xeon).", "r²SCAN relaxation of the stack in the DFT code, 10 runs (376 atoms): 196 to 450 s each on 16 vCPUs (AMD EPYC, Intel Xeon)."]}